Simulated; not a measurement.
{"formula": "AlTaO4", "space_group": "I4_1md", "property": "lattice thermal conductivity", "of": {"temperature_K": 300}, "method": {"name": "the phonons' Boltzmann equation with three-phonon, four-phonon and isotope scattering, and wave-like tunnelling between branches, on forces from r²SCAN", "program": "The DFT code, phono3py 4.13 and FourPhonon 1.3, with our own scripts for the force constants", "known_error": "In our test of r²SCAN near 300 K on 44 crystals that are bonded in three dimensions, it lay typically 13% above single crystals' measured values and 50% above polycrystals', and one in ten was off by a factor of 2."}, "notes": ["The conductivity is a mean over directions, for the perfect lattice as it is at 0 K, whether or not that survives to this temperature.", "The force constants were fitted to the forces in 118 randomly displaced supercells, with Born charges found by perturbation theory with r²SCAN.", "The strongest bonds set the cubic forces' share, which says little of a loosely held atom.", "The carriers' medians are weighted by the heat that each mode carries, and that of the free path needn't be the product of the other two. These medians follow whichever modes still carry the heat, so more scattering can raise them.", "Branches are counted from the lowest at each wavevector.", "The phonons' mesh has 686 wavevectors, and a listed mode's share of the heat is that of all its equivalent wavevectors together. The modes nearest Γ also stand for the longer waves that the mesh misses, so their shares, and those of the lowest frequencies, depend on the mesh.", "Tunnelling between branches is in the conductivity, and is left out of the shares of the heat and of the medians.", "The crystal is taken as perfectly ordered, and any mixing of its elements on one kind of site, as in a solid solution, would usually lower the conductivity, and greatly if their masses differ widely.", "An element's sites are numbered in the order in which the structure lists them.", "Wavevectors q are in the reciprocal axes of the conventional cell.", "The values leave out spin–orbit coupling.", "The remaining notes are on the crystal's structure and ground state.", "In a wide-gap oxide of Ti, V, Nb, Ta, Mo or W, the gap in r²SCAN is typically 0 to 15% below the measured edge of absorption, by our tests."], "structure": {"cell": {"a": 6.468, "c": 5.914}, "sites": [["Al", "4a", 0, 0, 0], ["Ta", "4a", 0, 0, 0.4895], ["O", "8b", 0, 0.1941, 0.7623], ["O", "8b", 0, 0.1997, 0.2486]], "relaxed_in": "r²SCAN", "starting_structure": "a calculated one from the Alexandria database"}, "values": {"conductivity_W_per_m_K": 11, "conductivity_by_axis_W_per_m_K": {"a": 11, "b": 11, "c": 10}, "isotopically_pure_conductivity_W_per_m_K": 11, "conductivity_in_100_nm_grains_W_per_m_K": 6.6, "conductivity_by_axis_within_one_100_nm_grain_W_per_m_K": {"a": 6.6, "b": 6.6, "c": 6.7}, "frequency_below_which_heat_is_carried_in_100_nm_grains_cm-1": {"50%": 98, "90%": 289}, "percent_of_heat_by_the_lowest_three_branches_in_100_nm_grains": 59, "lattice_thermal_diffusivity_mm2_per_s": 3.8, "isochoric_heat_capacity_MJ_per_m3_K": 2.85, "heat_carriers": {"median_free_path_nm": 38, "median_speed_km_per_s": 3.0, "median_lifetime_ps": 11, "percent_of_heat_capacity_that_carries_half_the_heat": 0.82}, "frequency_below_which_heat_is_carried_cm-1": {"50%": 75, "90%": 237}, "percent_of_heat_by_frequency_cm-1": {"0 to 50": 27, "50 to 100": 41, "100 to 150": 10, "150 to 200": 8, "200 to 250": 5, "250 to 300": 3, "300 to 350": 1, "over 350": 4}, "percent_of_heat_by_branch": {"1": 35, "2": 21, "3": 18, "4": 2, "5": 6, "6": 4, "7 to 36": 14}, "modes_that_carry_the_most_heat": [{"branch": 1, "at": "q = (1/7, 0, 0)", "equivalent_wavevectors": 4, "frequency_cm-1": 21, "speed_km_per_s": 2.8, "lifetime_ps": 450, "percent_of_heat": 11.5}, {"branch": 2, "at": "q = (1/7, 0, 0)", "equivalent_wavevectors": 4, "frequency_cm-1": 31, "speed_km_per_s": 4.1, "lifetime_ps": 95, "percent_of_heat": 5.2}, {"branch": 3, "at": "q = (1/7, 0, 1/7)", "equivalent_wavevectors": 8, "frequency_cm-1": 83, "speed_km_per_s": 6.7, "lifetime_ps": 17, "percent_of_heat": 4.5}, {"branch": 3, "at": "q = (0, 0, 1/7)", "equivalent_wavevectors": 2, "frequency_cm-1": 66, "speed_km_per_s": 8.0, "lifetime_ps": 31, "percent_of_heat": 3.7}, {"branch": 3, "at": "q = (1/7, 0, 0)", "equivalent_wavevectors": 4, "frequency_cm-1": 57, "speed_km_per_s": 7.3, "lifetime_ps": 16, "percent_of_heat": 2.7}, {"branch": 1, "at": "q = (1/7, 0, 1/7)", "equivalent_wavevectors": 8, "frequency_cm-1": 37, "speed_km_per_s": 3.0, "lifetime_ps": 46, "percent_of_heat": 2.5}, {"branch": 3, "at": "q = (1/7, 1/7, 1/7)", "equivalent_wavevectors": 8, "frequency_cm-1": 92, "speed_km_per_s": 5.8, "lifetime_ps": 13, "percent_of_heat": 2.3}, {"branch": 2, "at": "q = (1/7, 0, 1/7)", "equivalent_wavevectors": 8, "frequency_cm-1": 49, "speed_km_per_s": 4.1, "lifetime_ps": 18, "percent_of_heat": 1.9}], "heat_capacity_weighted_anharmonic_linewidth_percent_of_frequency": 1.9, "cubic_forces_at_classical_thermal_displacements_percent_of_harmonic": 12, "four_phonon_percent_of_heat_carrying_phonons_scattering": 5, "tunnelling_percent_of_conductivity": 4}, "measured": ["Measured on TaAlO4 (C2/m): thermal conductivity 3.9 W/(m K) (polycrystal, 94.5% dense, 298 K, laser flash with DSC heat capacity)."], "ground_state": {"method": "r²SCAN", "program": "dft", "energy_above_hull_meV_per_atom": 42, "magnetic_order": "none"}, "notes_on_the_results": {"notes": ["The conductivity would be 5% higher without four-phonon scattering, and 1% higher in the relaxation-time approximation.", "Our own correction for the longest sound waves, which phono3py's mesh samples poorly, gives 16% of the conductivity.", "The grains' walls are taken to scatter every phonon. The conductivity in grains includes 0.46 W/(m K) of tunnelling, which was calculated again with the walls' scattering added to the modes' widths. The values by axis within one grain include tunnelling.", "Tunnelling isn't calculated again for the mean values without four-phonon scattering and with one isotope of each element, but is held at 0.45 W/(m K).", "By the fitted force constants, the lowest optical mode at Γ is 109 cm⁻¹, moving the atoms mostly perpendicular to c, with 58% of its kinetic energy on Ta, 28% on O (21% on O2) and 14% on Al; and the lowest mode of the waves that double the cell, at q = (1/2, 0, 1/2), is 59 cm⁻¹, moving the atoms mostly perpendicular to c, with 93% of its kinetic energy on Ta. A mode can be low because its atoms are heavy, so these shares needn't show which atom is held most loosely.", "A separate calculation of its harmonic spectrum, by frozen waves, found no imaginary mode at its own wavevectors.", "The remaining notes are on the crystal's structure and ground state.", "The crystal lies 42 meV per atom above another structure of this formula, a measured one (COD 9004254) in space group Pbcn."]}, "run_times": {"this_property": ["Drawing of randomly displaced supercells: 2 s on 4 vCPUs (Intel Xeon).", "r²SCAN single point, 48 runs: from 5 s to 16 s (both of those: 60 atoms, 2×2×2 k-mesh) on 16 vCPUs, summing to 7.2 min.", "r²SCAN single point, 74 runs: from 11 s (48 atoms, 4 k-points) to 43 s (48 atoms, 9 k-points) on 4 vCPUs (Intel Xeon), summing to 26 min.", "r²SCAN DFPT permittivity and Born charges with their ground state (12 atoms, 72 k-points, further k-points of its own for the field's response): 44 s on 4 vCPUs (Intel Xeon).", "phono3py and FourPhonon, phonon Boltzmann transport with three-phonon scattering and randomly sampled four-phonon processes, after a fit of force constants to given forces (12 atoms, 686 three-phonon q-points): 3.8 min on 16 vCPUs (AMD EPYC).", "Together these used 4.7 vCPU-hours."]}}